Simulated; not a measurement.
{"formula": "CrHfN2", "space_group": "R-3m", "property": "orbital make-up of the electronic states", "method": {"name": "r²SCAN, with Löwdin's projections of the states", "program": "our DFT code", "known_error": "In our tests on 61 crystals, our DFT code and VASP agreed within 0.05 eV on a centre and 1 point on a share nine times in ten, but another choice of orbitals often changes a share by 10 to 60% of itself, and typically moves a centre by 0.1 eV, or by 0.3 for an early metal's d and 0.7 for a metal's p."}, "notes": ["Our DFT code projects the states on free atoms' orbitals, made orthogonal by Löwdin's method, and our own script averages over energy, so counts and shares are approximate.", "A shell's centre is the mean energy of the middle 80% of its filled states, over all its element's atoms, and its marks are the means around their 10% and 90% points. Its count includes its share of the bonds, so a formally empty shell has one too.", "What a shell has below the lowest energy that is counted, as in the 2s bands of N, O and F, is left out, so its count can be short.", "Energies are from the Fermi level, and states are counted down to −12 eV. A shell may have gaps between its marks, so its centre is a mean and needn't be a level. Weight in a distant band can pull a mark far out, and the centre too.", "Densities of states are of both spins, and are converged to about 5%, except beside narrow peaks and in dips. Those at the Fermi level are averaged over about 0.1 eV, so beside a steep edge they take in its tail.", "The rest of the states lies in shells that aren't named, such as most elements' outer s, or in no orbital, as between the atoms. Most metals' empty p shells aren't projected on, so their neighbours' counts and shares take in part of that weight.", "These states are calculated without spin–orbit coupling, which would split Hf 5d.", "The remaining notes are on the crystal's structure and ground state.", "r²SCAN can give a metal moments that are too large, or that the real one lacks, and can choose the wrong order.", "r²SCAN puts the magnetic metals Cr, Fe and Co too low in energy beside many of their compounds, so this crystal's energy above the hull may be too high."], "values": {"filled_shells": {"Cr 3d": {"electrons_per_atom": 4.5, "centre_eV": -3.6, "lower_mark_eV": -6.8, "upper_mark_eV": -1.4}, "Hf 5d": {"electrons_per_atom": 2.3, "centre_eV": -5.62, "lower_mark_eV": -8.0, "upper_mark_eV": -1.3}, "N 2p": {"electrons_per_atom": 4.2, "centre_eV": -5.95, "lower_mark_eV": -7.9, "upper_mark_eV": -3.5}}, "states_at_the_fermi_level_per_eV_per_atom": 0.22, "mean_states_per_eV_per_atom_in_ranges_from_the_fermi_level": {"−1.5 to 0 eV": 0.13, "−0.3 to 0 eV": 0.19, "0 to 0.3 eV": 0.28, "0 to 1.5 eV": 0.69}, "shares_at_the_fermi_level_percent": {"Cr 3d": 57, "Hf 5d": 27, "N 2p": 13, "the rest": 3}, "states_at_the_fermi_level_per_eV_per_atom_of_its_element": {"Cr 3d": 0.5, "Hf 5d": 0.24, "N 2p": 0.057}}, "structure": {"cell": {"a": 3.131, "c": 14.413}, "sites": [["Cr", "3a", 0, 0, 0], ["Hf", "3b", 0, 0, 0.5], ["N", "6c", 0, 0, 0.2551]], "relaxed_in": "r²SCAN", "starting_structure": "a calculated one from the Alexandria database"}, "ground_state": {"method": "r²SCAN", "program": "our DFT code", "energy_above_hull_meV_per_atom": 65, "magnetic_order": "ferromagnetic"}, "notes_on_the_results": {"notes": ["Within 1.5 eV of the Fermi level the density of states, per eV and atom and averaged over about 0.1 eV, is highest (1.27) at the upper end of that range. Within 1.5 eV of the Fermi level it is lowest (0.080) at −1.35 eV."]}, "run_times": {"this_property": ["Our DFT code, r²SCAN single point with density of states (4 atoms, 13×13×13 k-mesh, 25×25×25 k-mesh for the density of states, spin-polarised): 26 s on 16 vCPUs (AMD EPYC)."]}}